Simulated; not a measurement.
{"formula": "Sc3ZnGa3Ge2", "space_group": "P-62m", "property": "optical response and colour of a metal", "method": {"name": "r²SCAN", "program": "dft", "known_error": "In our tests on 21 metals, its reflectance near 633 nm missed the measured one by 4 percentage points in the median, but by 19 to 28 in copper, TiN and AuAl₂, and in an earlier test by 38 in VN."}, "notes": ["The spectrum is that of independent particles, without local fields or spin–orbit coupling. The free electrons' damping isn't calculated, but taken as 0.1 eV. The transitions between bands are smeared by 0.1 eV, and their lifetimes, which would smooth peaks and dips, are left out.", "A reflectance is a flat surface's at normal incidence, and the colour is that of its mirror reflection in daylight. They and ε are means over polarisations. The film is free-standing and has that mean ε, and the sunlight is AM1.5G. The sphere is far smaller than the wavelength, and a value for a range is a mean over photon energy. The dip is the lowest clear local minimum from 390 to 750 nm, and its place is only rough.", "The lowest plasmon is taken as the first energy at which ε₁ rises through zero with an ε₂ under 2, or under 5 if that zero is sharp. The strongest peak of energy loss can lie far higher. Over 8 eV ε₁ often grazes zero, so the plasmon can be many eV wide, and another zero could have counted. Its energy hasn't been tested against measurement."], "structure": {"cell": {"a": 6.825, "c": 3.916}, "sites": [["Sc", "3f", 0.3982, 0, 0], ["Zn", "1a", 0, 0, 0], ["Ga", "3g", 0.7503, 0, 0.5], ["Ge", "2d", "1/3", "2/3", 0.5]], "relaxed_in": "r²SCAN", "starting_structure": "a calculated one from the Alexandria database"}, "values": {"unscreened_plasma_energy_of_free_electrons_eV": 3.05, "least_unscreened_plasma_energy_over_polarisations_eV": 2.95, "polarisation_of_plasmon_and_onset": "none, as they are those of the mean ε", "lowest_plasmon_eV": 15.24, "interband_onset_eV": null, "reflectance_percent": {"450 nm": 55, "550 nm": 53, "633 nm": 56, "650 nm": 57}, "permittivity_at_633_nm": {"ε1": 2.8, "ε2": 24}, "dip_in_reflectance": {"wavelength_nm": 560, "reflectance_percent": 53}, "interband_ε2": {"0.5 eV": 26, "0.75 eV": 36, "1 eV": 33, "1.25 eV": 42, "1.5 eV": 41, "2 eV": 24, "3 eV": 21, "5 eV": 8.3}, "colour_CIELAB": {"L*": 79, "a*": 1, "b*": -1, "C*": 1}, "sunlight_absorbed_by_an_opaque_piece_percent": 42, "daylight_through_a_10_nm_film_percent": 17, "width_of_hyperbolic_range_eV": 0.0, "absorption_of_a_small_sphere_in_water_um2_per_um3": {"400 to 700 nm": 11, "700 to 1350 nm": 3.4}, "mean_interband_ε2_from_800_to_2500_nm": 37}, "ground_state": {"method": "r²SCAN", "program": "dft", "energy_above_hull_meV_per_atom": 58, "magnetic_order": "none"}, "notes_on_the_results": {"notes": ["The free electrons' plasma energy is 3.05 eV (3.1 across c and 3.0 along c). The mean ε₁ first rises through zero at 0.50 eV, but with an ε₂ of 33 that is too damped to count as a plasmon. The lowest zero that is sharp, or has little loss, is the plasmon at 15.24 eV.", "Up to 8 eV, the mean ε₂ of the transitions between bands has a local peak of 46 at 1.4 eV. It is already over 1 at 0.3 eV, the lowest energy that is looked at, so no onset is given. A clear window, in which it stays under 1 just above the plasmon, is looked for only where the plasmon lies under 5 eV.", "At 633 nm, by axis, ε is 5.4 + 28i across c and −2.4 + 18i along c.", "The absorption of a small sphere of it in water has no strong, clear peak between 0.5 and 5 eV, but rises to 60 μm² per μm³ by 5 eV. The sphere's plasmon needs ε₁ near −3.5 and a small ε₂.", "From 2.51 eV to 3.51 eV, ε₁ is negative for one polarisation and positive for another, and that is the widest of several such stretches. But to count as hyperbolic it has to be larger in size than ε₂ in both, and no such range is 0.05 eV wide. Within that stretch it comes nearest at 3.08 eV, where ε is −5.1 + 22i across c and 5.2 + 15i along c."]}, "run_times": {"this_property": ["r²SCAN single point with independent-particle optics (9 atoms, 539 k-points, 119 bands, k·p interpolation between the k-points): 68 s on 4 vCPUs (AMD EPYC)."]}}